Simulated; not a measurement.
{"material": "amorphous Si₅₄Al₄₆ oxide", "family": "silicate glasses and oxynitrides", "design": {"base": "Si", "second": "Al", "second_percent": 46, "third": null, "third_percent": 0, "fourth": null, "fourth_percent": 0, "nitrogen": 0}, "nominal_atomic_percent": {"Al": 16.61, "O": 63.9, "Si": 19.49}, "method": "One cell of this glass, which learned potentials quenched from the melt and DFT then relaxed. One cell's values scatter about the glass's. Springs kept the hot anions from pairing. So fast a quench leaves more disorder than a real glass has, and the composition may really crystallise or unmix. VASP then calculated the cells in r²SCAN+rVV10 at one k-point, without spin. A cell counts as relaxed if no force is over 0.15 eV/Å. A learned potential proposes how the ions follow a strain or a field, and directions in which it slides are pinned. That can leave one cell's modulus a fifth too high. The moduli are Voigt's averages, an upper bound. Neighbours are counted within 1.32 times the cation's usual distance to its three nearest anions, and their means are over the cations. The mean bond length averages each kind of bond's median. The formation energy is from the elements' crystals and molecules, whose runs had their own cutoff and k-meshes, with no correction. The electrons' responses are plain r²SCAN's. The spectrum is of independent electrons on a finer mesh, with the empty bands raised by HSE06's shift. Tauc's line is fitted where α is 30,000 to 200,000 per cm, and no gap is given where it ends well below the cells' lowest transitions. The index is at 633 nm, from ε∞ in a finite field, with that spectrum's dispersion.", "check_against_measurements": {"summary": "Against measurements on dense films and bulk glasses of oxides and oxynitrides, this method's mean error, and its root-mean-square error in a change, were: density 1% low and 5% (45 cases); Young's modulus 18% low and 21% (29 cases); index 1% high and 3% (34 cases); dielectric constant κ 3% low and 37% (76 cases); Tauc gap 13% low and 23% (31 cases, and 1 with no value). Over amorphous materials of all sorts, they were 1% high and 2% for 50 bond lengths, and 1% high and 13% for 53 coordination numbers. No formation energy or thermal conductivity was compared.", "properties": {"density": {"bar": "met", "least_change_taken_as_resolved": "12%"}, "Young's modulus": {"bar": "missed, with an error in a change of 21% (23% among films), against a bar of 11% and 64% for predicting no change", "least_change_taken_as_resolved": "26%"}, "refractive index": {"bar": "missed, with an error in a change of 4.1% among films, against a bar of 3.5% and 19% for predicting no change", "least_change_taken_as_resolved": "7%"}, "dielectric constant κ": {"bar": "missed, with an error in a change of 37% (45% among films), against a bar of 15% and 90% for predicting no change", "least_change_taken_as_resolved": "57%"}, "Tauc gap": {"bar": "missed, with an error in a change of 23%, against a bar of 9% and 39% for predicting no change", "least_change_taken_as_resolved": "26%"}, "mean bond length": {"bar": "missed, with an error in a change of 2.7% among films, against a bar of 2% and 22% for predicting no change", "least_change_taken_as_resolved": "4%"}, "mean coordination number": {"bar": "missed, with an error in a change of 13% (15% among films), against a bar of 10% and 69% for predicting no change", "least_change_taken_as_resolved": "17%"}}}, "atoms_in_the_cell": {"Al": 16, "O": 62, "Si": 19}, "density_g_per_cm3": 2.613, "youngs_modulus_gpa": 81.991, "mean_coordination": 4.143, "mean_bond_length_angstrom": 1.696, "formation_energy_ev_per_atom": -3.029, "static_dielectric_constant": 6.086, "refractive_index": 1.556, "tauc_gap_ev": 6.448, "bulk_modulus_gpa": 54.073, "shear_modulus_gpa": 32.868, "electronic_dielectric_constant": 2.393, "hse06_gap_between_levels_at_gamma_ev": 5.905, "failures": [], "structure_from_the_learned_potential": {"cubic_cell_side_angstrom": 10.778, "positions_angstrom": {"Al": [[1.789, 3.334, 9.25], [5.519, 9.071, 1.662], [2.496, 1.53, 3.941], [8.601, 9.703, 2.197], [6.662, 4.468, 7.193], [5.179, 6.112, 5.506], [9.992, 3.719, 10.653], [9.935, 3.205, 4.048], [7.762, 4.254, 2.109], [2.138, 6.228, 7.92], [2.654, 6.802, 4.884], [5.026, 1.091, 5.902], [3.776, 3.766, 5.523], [10.338, 1.016, 8.368], [7.963, 5.926, 9.827], [10.481, 5.952, 9.083]], "O": [[0.072, 3.183, 2.547], [5.876, 7.22, 1.778], [4.651, 1.207, 9.967], [10.761, 4.284, 5.503], [4.721, 5.555, 0.062], [9.947, 6.039, 7.39], [4.165, 9.228, 2.62], [6.062, 7.02, 4.361], [5.33, 4.373, 6.067], [6.484, 10.768, 8.56], [0.085, 6.563, 2.524], [0.225, 2.483, 7.576], [6.736, 1.201, 5.656], [2.523, 2.27, 2.343], [2.383, 3.711, 6.634], [1.23, 4.955, 8.783], [7.113, 1.314, 10.703], [2.148, 7.972, 3.78], [2.69, 9.24, 7.324], [1.502, 6.324, 6.187], [0.985, 3.102, 0.1], [6.107, 4.55, 8.863], [3.966, 7.502, 5.878], [6.005, 4.542, 2.318], [4.613, 1.929, 7.406], [7.661, 8.804, 7.224], [9.318, 7.185, 9.708], [9.689, 1.762, 9.96], [3.618, 5.353, 4.664], [7.851, 3.271, 6.917], [10.035, 6.846, 4.915], [8.827, 9.86, 9.298], [9.262, 1.948, 5.068], [6.562, 6.326, 6.811], [0.451, 10.302, 8.231], [10.738, 9.066, 0.052], [10.706, 5.419, 0.231], [3.954, 2.134, 4.834], [8.293, 6.828, 2.963], [5.732, 9.843, 0.19], [1.767, 9.656, 1.769], [2.334, 9.402, 9.938], [6.848, 7.114, 9.245], [8.653, 3.124, 0.954], [9.743, 8.939, 3.253], [1.984, 4.844, 1.766], [6.937, 9.166, 2.867], [7.424, 5.471, 0.649], [8.294, 8.706, 0.795], [4.653, 10.182, 5.863], [2.444, 10.617, 4.065], [8.74, 0.695, 7.348], [2.299, 1.703, 8.857], [1.813, 7.249, 0.644], [1.138, 2.174, 4.905], [8.936, 0.531, 1.634], [1.14, 7.569, 8.557], [8.579, 4.148, 3.565], [3.801, 5.962, 8.334], [5.182, 8.45, 7.82], [9.126, 4.65, 9.394], [3.671, 3.601, 9.378]], "Si": [[2.645, 9.366, 3.113], [1.583, 9.194, 8.494], [9.27, 8.681, 10.335], [9.791, 7.352, 3.408], [4.14, 8.945, 6.693], [1.51, 8.844, 0.436], [1.456, 3.279, 1.752], [7.884, 10.19, 8.025], [8.09, 1.882, 6.137], [5.857, 5.659, 1.184], [6.872, 7.528, 3.152], [4.615, 4.985, 9.317], [5.99, 0.341, 10.072], [3.872, 1.966, 8.801], [10.659, 5.887, 6.012], [0.983, 6.036, 1.309], [0.956, 3.053, 6.232], [6.586, 7.666, 7.775], [8.608, 1.531, 0.441]]}}, "structure_relaxed_by_dft": {"cubic_cell_side_angstrom": 10.754, "positions_angstrom": {"Al": [[1.741, 3.297, 9.171], [5.51, 9.048, 1.659], [2.496, 1.521, 3.931], [8.585, 9.687, 2.204], [6.655, 4.452, 7.19], [5.179, 6.084, 5.496], [9.966, 3.73, 10.632], [9.903, 3.211, 4.037], [7.718, 4.232, 2.114], [2.131, 6.211, 7.898], [2.656, 6.784, 4.869], [5.023, 1.091, 5.892], [3.778, 3.751, 5.511], [10.31, 1.016, 8.356], [7.939, 5.92, 9.822], [10.458, 5.95, 9.06]], "O": [[0.075, 3.21, 2.544], [5.853, 7.203, 1.783], [4.625, 1.198, 9.963], [10.736, 4.276, 5.49], [4.687, 5.543, 0.063], [9.913, 6.034, 7.373], [4.154, 9.214, 2.613], [6.081, 6.979, 4.36], [5.334, 4.349, 6.051], [6.468, 0.004, 8.531], [0.106, 6.547, 2.514], [0.244, 2.501, 7.591], [6.731, 1.212, 5.632], [2.509, 2.241, 2.326], [2.389, 3.707, 6.629], [1.216, 4.94, 8.745], [7.087, 1.33, 10.675], [2.144, 7.944, 3.759], [2.668, 9.211, 7.279], [1.501, 6.312, 6.169], [0.973, 3.096, 0.08], [6.081, 4.518, 8.85], [3.972, 7.482, 5.852], [5.959, 4.52, 2.323], [4.61, 1.926, 7.393], [7.642, 8.777, 7.213], [9.287, 7.175, 9.684], [9.662, 1.76, 9.93], [3.614, 5.332, 4.653], [7.858, 3.265, 6.921], [10.005, 6.825, 4.894], [8.801, 9.849, 9.289], [9.272, 1.943, 5.068], [6.539, 6.304, 6.817], [0.437, 10.277, 8.2], [10.725, 9.042, 0.049], [10.697, 5.427, 0.215], [3.956, 2.124, 4.818], [8.287, 6.807, 2.93], [5.739, 9.805, 0.181], [1.763, 9.654, 1.761], [2.341, 9.391, 9.896], [6.814, 7.101, 9.251], [8.632, 3.125, 0.959], [9.732, 8.928, 3.255], [2.0, 4.827, 1.746], [6.921, 9.145, 2.869], [7.389, 5.452, 0.66], [8.284, 8.68, 0.812], [4.653, 10.161, 5.847], [2.42, 10.586, 4.076], [8.728, 0.697, 7.33], [2.289, 1.663, 8.826], [1.848, 7.245, 0.643], [1.156, 2.177, 4.898], [8.913, 0.534, 1.63], [1.131, 7.544, 8.544], [8.529, 4.134, 3.579], [3.791, 5.949, 8.304], [5.157, 8.436, 7.818], [9.096, 4.651, 9.378], [3.637, 3.585, 9.345]], "Si": [[2.633, 9.348, 3.107], [1.571, 9.172, 8.462], [9.251, 8.665, 10.319], [9.78, 7.337, 3.388], [4.13, 8.923, 6.671], [1.525, 8.838, 0.426], [1.454, 3.266, 1.729], [7.868, 10.169, 8.006], [8.088, 1.88, 6.129], [5.817, 5.641, 1.189], [6.868, 7.504, 3.144], [4.588, 4.963, 9.295], [5.974, 0.342, 10.048], [3.859, 1.955, 8.788], [10.631, 5.881, 5.999], [1.006, 6.029, 1.295], [0.959, 3.054, 6.22], [6.56, 7.647, 7.777], [8.585, 1.536, 0.436]]}}, "run_times": ["melt and quench on the learned potential PET-MAD-S 1.6, 3 runs (97 atoms): 6,291 to 6,544 s each on 4 vCPUs (AMD EPYC).", "r²SCAN+rVV10 relaxation in VASP, 6 runs (97 atoms): 187 to 283 s each on 16 vCPUs (AMD EPYC, Intel Xeon).", "r²SCAN response to a field in VASP, 4 runs (97 atoms): 554 to 899 s each on 16 vCPUs (AMD EPYC, Intel Xeon).", "r²SCAN+rVV10 force constants in VASP, 4 runs (97 atoms): 357 to 645 s each on 16 vCPUs (AMD EPYC, Intel Xeon).", "r²SCAN+rVV10 elastic constants in VASP, 6 runs (97 atoms): 476 to 868 s each on 16 vCPUs (AMD EPYC, Intel Xeon).", "HSE06 levels in VASP, 4 runs (97 atoms): 97 to 128 s each on 16 vCPUs (AMD EPYC).", "r²SCAN optical spectrum in VASP, 4 runs (97 atoms): 297 to 627 s each on 16 vCPUs (AMD EPYC, Intel Xeon).", "melt and quench on the learned potential PET-MAD-S 1.6 (with VASP's single points, to correct its pressure), 3 runs (97 atoms): 6,417 to 6,493 s each on 4 vCPUs (AMD EPYC).", "r²SCAN response to a field in VASP (again, by damped steps, as the Born charges had missed their sum rule), 2 runs (97 atoms): 1,303 to 1,658 s each on 16 vCPUs (AMD EPYC)."]}